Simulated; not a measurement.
{"formula": "KSnPS4", "space_group": "P2_1/c", "property": "point defect", "of": {"defect": "K vacancy"}, "method": {"name": "r²SCAN supercell at one k-point, searched from several starting structures in PBEsol, corrected for its size, and set against HSE06's band edges", "program": "VASP 6.6.1, with our DFT code for the band edges and the permittivity, and pydefect 0.10.1 for the correction", "known_error": "This sort of defect wasn't checked systematically, but donors' levels deeper than 0.1 eV were 0.4 eV from measured ones on average, and anion vacancies' 0.6 eV; formation energies were 0.5 eV off for Schottky and Frenkel pairs, nearly all in halides, and a like calculation of neutral oxygen vacancies was 0.8 eV off."}, "notes": ["Charges from +1 to −1 were calculated, in a supercell of 56 atoms whose images lie 11.1 Å apart. There, at one mean-value k-point, away from Γ, VASP relaxed five defect structures with PBEsol, and then, with r²SCAN, the best at each charge that the defect held. A relaxation stops, often at its first step in the second functional, once it is predicted to gain under 4 meV more in the first or 8 meV in the second, and that gain is counted. One that runs out of steps may have up to 50 meV left. The size correction (after Kumagai and Oba) uses a static permittivity of 7 to 31 by axis.", "The band edges are HSE06's, by our DFT code, 2.6 eV apart. Aligned by the mean electrostatic potential, HSE06's valence-band top lies 0.25 eV below r²SCAN's, and its conduction-band bottom 0.19 eV above r²SCAN's, whose gap is 2.12 eV with the supercell's settings. These values leave out spin–orbit coupling, which narrows the ground state's gap by 0.02 eV. Unless it is said below, a deep level stays put while those edges move, so its depth changes by that edge's shift.", "The remaining notes are on the crystal's structure and ground state.", "The gap in r²SCAN is typically 20 to 30% too narrow, by our tests."], "caution": "Some of these results are doubtful; see the notes after them.", "values": {"stable_charges": null, "transition_levels": null, "formation_energy_with_fermi_level_at_valence_band_top_eV": null, "formation_energy_with_fermi_level_in_mid_gap_eV": null}, "structure": {"cell": {"a": 6.928, "b": 12.227, "c": 11.417, "beta": 128.96}, "sites": [["K", "4e", 0.1074, 0.1049, 0.3716], ["Sn", "4e", 0.299, 0.6285, 0.6148], ["P", "4e", 0.3437, 0.1621, 0.1336], ["S", "4e", 0.1293, 0.2354, 0.6458], ["S", "4e", 0.127, 0.0833, 0.9276], ["S", "4e", 0.3886, 0.75, 0.8494], ["S", "4e", 0.4911, 0.5466, 0.1963]], "relaxed_in": "r²SCAN", "starting_structure": "a measured one from the Crystallography Open Database"}, "ground_state": {"method": "r²SCAN", "program": "our DFT code", "energy_above_hull_meV_per_atom": 0, "magnetic_order": "none"}, "notes_on_the_results": {"notes": ["The defect's levels aren't settled, since at a charge of +1 the whole cell rearranged. Started from the same rearrangement, the perfect supercell gains nothing that matters in PBEsol, so the rearrangement is the defect's own, and reaches too far for this cell.", "The study goes on without counting those runs of the defect, so none of the numbers below is settled. That leaves no calculated state at a charge of +1, though one there may be stable. It may lie far lower, so any formation energy below may be far too high, and any charge beyond those that were calculated is a guess. As the Fermi level rises through the gap, the defect's charge goes from 0 to −1. (0/−1) lies 0.59 eV above the valence-band top and 1.97 eV below the conduction-band bottom: its hole traps itself on and around one Sn (one with 4 S neighbours). That comes from the closed shell's own orbital, counted from the band edge, which avoids the self-interaction that spreads such a carrier. This level moves with that edge, so HSE06's shift is no part of its depth. In our tests a carrier that spreads this far over its neighbours came out 0.2 to 0.3 eV too deep in a cell of the usual size.", "At a charge of −1, its 9 nearest S (at first 3.23 to 3.85 Å away) move by up to 0.3 Å outwards and 0.2 Å inwards, and its nearest P (at first 3.69 Å away) moves about 0.05 Å outwards. At a charge of 0 the defect has the trapped hole. 38% of its orbital is on one Sn, with 39% in all on three S nearby. The Sn's 4 bonds to S, of 2.72 to 3.03 Å, shorten by between 0.12 and 0.34 Å. The Sn moves 0.26 Å relative to those neighbours.", "Formation energy, not settled: −0.17 eV with the Fermi level in mid-gap (0.52 eV at the valence-band top and −1.45 eV at the conduction-band bottom), under the conditions of growth that favour the defect most, with a chemical potential, counted from the element at 0 K, of −2.80 eV for K, in equilibrium with solid SnS₂ from the Materials Project and solid SnP₂S₆ from the Materials Project. Under the conditions that favour it least, it costs 0.28 eV more. Where the energy is below zero, the defect would form until it had moved the Fermi level.", "At a charge of 0 the defect can capture an electron from the conduction-band bottom, which frees 1.97 eV. Its luminescence isn't settled, since its levels aren't, so these numbers are only for information. The atoms then move, by 5.6 amu^½ Å in mass-weighted distance, and give 0.75 eV to phonons, so the emission peaks at 1.22 eV. Of that relaxation, 0.25 eV is the correction for the cell's size, mostly for the ions' polarisation beyond it. The motion and its forces are only those within the cell. By the forces that set off that motion, the phonons' mean energy is 32 meV, and so the Huang–Rhys factor is 23. That makes the band 0.37 eV wide at half its height in the cold, and 0.49 eV at 300 K. The two states' parabolas cross 0.50 eV up, which is the classical barrier to capture without light. Any error in HSE06's gap passes into these energies.", "At a charge of +1 at least one starting structure didn't settle, or rearranged the whole cell, and is left out.", "These further numbers aren't settled. A state at a charge of +1 isn't counted, since the whole cell rearranged. If it is counted, then by r²SCAN's own states, at +1 and −1, without the trapped one, (+1/−1) lies 0.55 eV above the valence-band top.", "The remaining notes are on the crystal's structure and ground state.", "Its volume ends 8% larger than in the measured structure from which it began, which is beyond the usual error."]}, "run_times": {"this_property": ["Our DFT code, r²SCAN single point (28 atoms, 12 k-points): 18 s on 4 vCPUs (Intel Xeon 6975P-C).", "Our DFT code, HSE06 single point with band energies (28 atoms, 12 k-points, bands at 1 k-point): 3.4 min on 32 vCPUs (Intel Xeon).", "Our DFT code, r²SCAN single point with band energies (28 atoms, 45 k-points, bands at 4 k-points): 25 s on 4 vCPUs (AMD EPYC 9R45).", "Our DFT code, r²SCAN DFPT Γ-point phonons, permittivity and Born charges with their ground state (28 atoms, 24 k-points, further k-points of its own for the field's response): 8 s on one H100 GPU.", "Our DFT code, r²SCAN DFPT Γ-point phonons with their ground state (28 atoms, 84 k-points): 4.1 min on 16 vCPUs (AMD EPYC).", "pydefect, finite-size charge corrections, 15 runs: 2 to 4 s each on 4 vCPUs, summing to 40 s.", "Its runs, timed or not, include those on the perfect crystal, and any on an element, but not those behind its hull of competing phases."]}}